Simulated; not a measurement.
{"molecule": "GaMeBr2", "what": "The cross section and rate for the ionisation of dibromo(methyl)gallium by electrons, with its polarisability, in the gas", "formula": "CH3Br2Ga", "ligands": {"Me": "methyl"}, "about": "Each species is calculated as one molecule in vacuum, in its lowest form found. Molecules are chosen to fill series, and some have never been made.", "series": ["The ions of MMeBr2, in the gas", "The ions of GaBr2X, in the gas", "The ions of GaMeX2, in the gas", "The ions of GaMe₃₋ₙBrₙ, in the gas", "The ions of GaMeBrₙ, in the gas"], "method": {"structure": "The lowest form found of the neutral, a singlet, from starts that the learned potential OrbMol-v2 proposed. It was relaxed in ωB97X-D3(BJ), in PySCF.", "cross_section": "The binary-encounter-Bethe (BEB) model of Kim and Rudd (Phys. Rev. A 50, 3954), a formula with no fitted constant, on the binding and kinetic energies of Hartree–Fock orbitals from PySCF 2.15.1. Those are in def2-TZVP. The level with the largest share (58%) of the orbital that ωB97X-D3(BJ)'s ion lacks is moved to ωB97M-V's vertical ionisation energy, as is any that lies above that, and the others keep Hartree–Fock's energies, which are often too deep. The rates depend strongly on those levels, so they're rougher than the peak. It's the total over all the ions that a collision gives, but leaves out excitation followed by autoionisation. Orbitals of like energies are listed together. Atoms beyond Ne have that basis uncontracted, and SBKJC core potentials, after Huo and Kim (Chem. Phys. Lett. 319, 576). Ionisation from those cores is left out.", "on_G₀W₀'s_levels": "The same sum, on ωB97X-D3(BJ)'s orbitals in that basis, with their binding energies from PySCF's G₀W₀ (density-fitted, by analytic continuation), and with no level moved. Each estimates a band of the photoelectron spectrum, without spin–orbit coupling, though beyond about 20 eV a real band often breaks up into satellites. Levels that DFT puts deeper than 40 eV only keep DFT's energies, and are marked so. A level's make-up is Löwdin's, in the free atoms' orbitals.", "dipole_and_polarisability": "ωB97M-V without its VV10 term, in PySCF, with all electrons in x2c-TZVPPall and diffuse functions. The polarisability is the electronic part alone, from the dipole in small static fields."}, "checks_against_measurements": ["On 13 measured peak cross sections of main-group molecules (etchants, CO2 and halides of Si, Ga, Ge and Sn), BEB on Hartree–Fock's levels is off by a mean of 1.54 Å² (20.6%), and it misses the limits that were set beforehand (20% in values, 50% in their differences, and 85% of those with the right sign). Its mean signed error is -9.8%, and its largest is 3.71 Å². Its differences between related molecules are 38% off, and 10 of the 11 that are clearly not zero have the right sign. On those 13, BEB on G₀W₀'s levels is off by 22.7%, and misses the limits too. On 7 more (alcohols, oxides of nitrogen and C2H2), which are too few to judge, the two are off by 12.5% and 20.6%, or 16.1% and 19.5% with a rough value for SiMe4.", "The rates, and the cross sections away from the peak, aren't checked.", "On 240 measured photoelectron bands up to 20 eV, of 50 small closed-shell molecules with no metal (matched in order), G₀W₀ is off by a mean of 0.24 eV (1.6%) and at most 1.0 eV, which passes the limit of 3% that was set beforehand. On 58 measured first bands of closed shells, many with heavy atoms, G₀W₀ is off by a mean of 0.15 eV (1.3%) and at most 0.5 eV, which passes the limit of 3% that was set beforehand. Radicals' aren't checked.", "On 16 measured polarisabilities (of hydrides, halides, three metallocenes and OsO4), ωB97M-V is off by a mean of 0.31 Å³ (3.6%), which passes the limit of 6% that was set beforehand, as do its trends. It had no case like this one, so this counts as unchecked."], "vertical_ionisation_energy_eV": {"ωB97M-V": 10.38, "PBE0-D3(BJ)": 10.1, "r²SCAN-D4": 9.98, "B2GP-PLYP-D3(BJ)": 10.38, "CCSD(T)": 10.47}, "Hartree–Fock_orbitals_[binding_eV,kinetic_eV,electrons]": [[11.1, 19.9, 2, "moved to the ionisation energy"], [11.1, 26.4, 2], [11.3, 18.8, 2], [11.9, 17.3, 2], [12.6, 22.2, 4], [15.8, 26.0, 4], [15.9, 21.2, 2], [26.0, 37.1, 2], [27.6, 22.4, 2], [28.0, 18.9, 2], [33.5, 347.9, 10], [124.6, 166.7, 6], [180.6, 88.6, 2], [305.8, 435.9, 2]], "BEB_cross_section_Å²": {"12 eV": 0.451, "15 eV": 2.41, "20 eV": 5.78, "30 eV": 9.91, "50 eV": 13.0, "70 eV": 13.4, "100 eV": 12.7, "200 eV": 9.85, "500 eV": 5.79, "1000 eV": 3.55}, "its_peak": {"eV": 66, "Å²": 13.4}, "BEB_rate_coefficient_for_Maxwellian_electrons_m³_per_s": {"kT = 2 eV": {"value": 3.4e-16, "with_the_methods'_highest_and_lowest_ionisation_energies": [3.3e-16, 3.7e-16]}, "kT = 3 eV": {"value": 3e-15, "with_the_methods'_highest_and_lowest_ionisation_energies": [3e-15, 3.2e-15]}, "kT = 5 eV": {"value": 2e-14, "with_the_methods'_highest_and_lowest_ionisation_energies": [2e-14, 2.1e-14]}, "kT = 10 eV": {"value": 1e-13, "with_the_methods'_highest_and_lowest_ionisation_energies": [1e-13, 1e-13]}}, "on_G₀W₀'s_levels": {"G₀W₀_levels_[binding_eV,kinetic_eV,electrons,make-up]": [[10.6, 20.5, 2, "99% Br 4p"], [10.6, 28.2, 2, "75% Br 4p, 20% C 2p"], [10.8, 19.7, 2, "99% Br 4p"], [11.3, 17.9, 2, "88% Br 4p"], [12.0, 23.5, 4, "67% Br 4p"], [14.9, 26.8, 4, "58% C 2p, 36% H 1s"], [15.1, 22.3, 2, "40% Br 4p, 32% Ga 4s"], [22.9, 45.8, 2, "48% C 2s, 36% H 1s"], [23.7, 60.4, 2, "76% Br 4s"], [24.2, 51.9, 2, "75% Br 4s"], [27.3, 311.0, 4, "88% Ga 3d"], [27.3, 348.5, 6, "99% Ga 3d"], [106.6, 165.6, 6, "100% Ga 3p", "DFT's"], [157.4, 87.9, 2, "99% Ga 3s", "DFT's"], [280.0, 435.5, 2, "99% C 1s", "DFT's"]], "BEB_cross_section_Å²": {"12 eV": 0.634, "15 eV": 2.84, "20 eV": 6.5, "30 eV": 10.9, "50 eV": 14.0, "70 eV": 14.4, "100 eV": 13.7, "200 eV": 10.6, "500 eV": 6.29, "1000 eV": 3.87}, "its_peak": {"eV": 66, "Å²": 14.4}, "BEB_rate_coefficient_for_Maxwellian_electrons_m³_per_s": {"kT = 2 eV": 4.2e-16, "kT = 3 eV": 3.5e-15, "kT = 5 eV": 2.3e-14, "kT = 10 eV": 1.1e-13}, "agreement": "Its first level, at 10.58 eV, is 1% above ωB97M-V's vertical ionisation energy without its spin–orbit shift. Its peak is 8% above that on Hartree–Fock's levels, and its rate at kT = 3 eV is 18% above theirs."}, "in_ωB97M-V": {"dipole_moment_D": 2.56, "mean_polarisability_Å³": 12.7}, "atoms_in_ωB97X-D3(BJ)_Å": "Ga 0.000 0.000 0.000; C -1.013 -0.902 -1.392; H -1.886 -0.297 -1.646; H -0.404 -1.038 -2.285; H -1.365 -1.869 -1.030; Br 1.913 1.158 -0.404; Br -0.659 0.010 2.176", "run_times": ["ωB97X-D3(BJ) relaxations of a neutral species, with its vibrations, and its single points in four functionals and with spin–orbit coupling, and its ions at that structure, its Hartree–Fock orbitals and its dipole in small fields, in PySCF (7 atoms): 940 s on 4 vCPUs (AMD EPYC).", "ωB97X-D3(BJ) single points of a neutral and its cation, with the neutral's Hartree–Fock orbitals and G0W0 levels, in PySCF (7 atoms): 121 s on 4 vCPUs (AMD EPYC)."]}